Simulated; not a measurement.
{"material": "amorphous SiO₂/largely crystalline HfO₂ with an oxide layer of 50% Al and 50% Po", "family": "dipole layers between amorphous silica and largely crystalline hafnia", "design": {"dopant": "Al", "codopant": "Po", "share": 50}, "added_cations_1e14_per_cm2": {"Al": 3.63, "Po": 3.63}, "method": "Learned potentials made this structure. NEP89 quenched the two films, and PET-MAD relaxed them, and then, with every mass set to 25 u, melted the middle of the stack at 5000 K, held it at 3200 K for 4.5 ps, cooled it to 1400 K in 9 ps and then to 100 K, and relaxed it. r²SCAN at 500 eV (PAW, Γ point, dipole correction) then relaxed it for up to 12 steps, towards 0.12 eV/Å. Atoms tagged 0 stayed where the potentials put them, and those tagged 2 moved as one body. The undoped stacks' and crystalline oxides' values were calculated beforehand in the DFT code, with the same PAW files. A threshold shift is the vacuum step of a blank, which is the same stack with a layer of HfO₂, less this stack's.", "check_against_measurements": "This method missed its check: for six elements, differences between mean shifts were 0.32 V off, where 0.25 was allowed and predicting no change gives 0.44. That supports a large change's direction, and not its size. The other quantities are unchecked. Measured with Al alone, in other stacks: +40 mV for each 10¹⁴/cm² (Suarez-Segovia et al., IEEE Electron Device Letters), and +0.12 V for 0.56 nm of its oxide (Zheng et al., IEEE Transactions on Electron Devices, 2022). No measured shift was compared for Po.", "limits": "There is no silicon channel, gate metal or fixed charge, and the layer was put at the interface by hand. The potentials have no explicit long-range electrostatics. PET-MAD's energies favour large dipoles more than r²SCAN's do, so it probably exaggerates differences between layers. The slab's free faces can set its gap. The melt's height is fixed by an assumed volume for each oxide, which the added thickness mostly repeats.", "note": "This is one small glass. Its step scatters from glass to glass by 0.6 to 1.2 V, depending on the layer, so only the mean of many is a prediction. A state's shares are as the DFT code divides it among the atoms, and another division would give other shares.", "zero_of_the_shifts": "The blank only adds HfO₂ to HfO₂, which should shift nothing, yet its vacuum step lies 0.26 ± 0.05 V from that of the stack with no layer, for an unknown cause. So the zero of these shifts is unsure by about that much, and those from the blank were mostly more negative than the measured ones.", "threshold_shift_of_all_cells_V": {"mean": -0.625, "standard_error": 0.078, "cells": 123, "mean_from_the_stack_with_no_layer": -0.358}, "r2SCAN": {"vacuum_step_hafnia_less_silica_eV": -0.236, "slab_gap_eV": 2.238, "highest_filled_state_shares": {"O": 0.95, "Si": 0.0, "Hf": 0.05, "Al": 0.0, "Po": 0.0}, "lowest_empty_state_shares": {"O": 0.45, "Si": 0.01, "Hf": 0.02, "Al": 0.03, "Po": 0.49}, "threshold_shift_V": -1.454, "largest_force_left_eV_per_angstrom": 0.075, "dopants": {"Al": {"effective_coordination_number": 4.14, "oxygen_bond_angstrom": 1.779, "share_of_its_oxygens_on_Si": 0.13, "share_of_its_oxygens_on_Hf": 0.67}, "Po": {"effective_coordination_number": 3.87, "oxygen_bond_angstrom": 2.104, "share_of_its_oxygens_on_Si": 0.29, "share_of_its_oxygens_on_Hf": 0.5}}, "Si_O_Si_bridges": 42, "oxygens_on_one_Si": 12, "O_O_bonds": 0}, "structure_from_the_learned_potentials": {"cell_angstrom": [10.5, 10.5, 29.0], "elements": "O O O O O O O O O Si O O Si Si O Si Si Si O O O O O O O Si O O O O O Si O O O O O O O O O O Si Si Si O Si O O O Si O O O Si Si O O Si Si Si O Si O Si Si O O Si O Si Si O Hf O O O O O O O Hf Hf O O O Hf Hf O Hf O O O Hf Hf O Hf O O O Hf O O O O O O Hf O O O O Hf O O Hf O Hf Hf O O O O Hf O Hf O O O O O Hf O Hf Hf O Hf Hf O Hf O Hf O O Al O O O O Al O O O O Po Po Po Al O O Al O Po O O O", "tags": "1001000100101011101011011101100011011110001100100000001011101111101100002221211212211121211222111111121212112122211111221221121112222212212221221111111111111111111111", "positions_angstrom": [[2.269, 2.342, 10.363], [7.977, 2.748, 6.877], [0.426, 9.484, 7.46], [10.462, 7.221, 16.478], [2.584, 2.646, 5.75], [4.185, 0.449, 6.211], [9.515, 9.741, 5.273], [1.708, 5.59, 9.973], [2.039, 4.202, 7.776], [7.746, 1.691, 8.073], [6.687, 3.535, 18.126], [6.371, 1.012, 7.616], [3.187, 1.918, 9.07], [0.568, 9.525, 5.833], [5.125, 4.043, 16.097], [5.09, 4.384, 9.25], [2.034, 6.174, 11.45], [9.56, 9.828, 8.247], [4.116, 0.698, 9.506], [1.297, 8.131, 5.336], [8.403, 6.091, 10.191], [4.329, 3.041, 8.699], [8.597, 4.931, 5.636], [1.077, 1.628, 12.789], [7.416, 2.203, 9.565], [2.138, 1.306, 11.634], [0.085, 3.268, 6.248], [6.357, 6.38, 11.97], [5.103, 4.313, 10.883], [8.351, 9.051, 7.492], [9.152, 0.88, 8.077], [5.559, 10.349, 6.869], [8.9, 5.846, 12.746], [8.214, 8.208, 11.698], [2.138, 6.81, 7.512], [1.741, 10.369, 10.951], [9.733, 9.285, 9.778], [8.931, 2.958, 11.516], [3.68, 1.157, 12.249], [9.245, 4.48, 8.22], [2.243, 1.184, 7.902], [7.773, 6.522, 7.587], [7.964, 6.617, 11.65], [4.982, 5.453, 12.009], [9.147, 3.828, 6.711], [1.614, 5.299, 5.453], [4.598, 10.318, 12.292], [8.038, 7.598, 5.25], [1.598, 0.23, 5.5], [6.657, 4.666, 8.847], [1.607, 3.85, 6.258], [4.051, 5.562, 8.77], [10.165, 6.702, 6.616], [6.602, 9.758, 5.729], [7.794, 1.862, 11.094], [1.216, 6.734, 6.176], [5.034, 6.635, 15.873], [3.645, 6.32, 11.665], [4.59, 9.68, 9.555], [2.69, 1.112, 6.333], [0.052, 2.484, 16.847], [1.462, 7.707, 11.465], [9.182, 9.49, 11.324], [5.447, 9.789, 10.978], [2.442, 8.942, 11.169], [8.066, 5.465, 8.767], [6.587, 1.955, 12.17], [10.187, 9.635, 12.583], [8.619, 6.443, 6.214], [5.19, 9.317, 8.101], [2.451, 5.576, 8.524], [8.099, 9.102, 5.88], [5.617, 3.958, 21.932], [4.147, 7.459, 23.32], [2.851, 2.212, 23.695], [9.325, 2.194, 19.744], [5.294, 9.208, 23.745], [7.56, 0.311, 17.857], [7.645, 5.559, 16.731], [8.146, 3.96, 21.742], [8.442, 0.724, 14.082], [6.733, 5.708, 22.223], [1.482, 2.211, 22.22], [1.874, 2.069, 20.034], [1.821, 5.748, 19.999], [1.037, 3.65, 17.557], [1.484, 9.21, 22.218], [2.755, 7.557, 19.57], [0.045, 2.208, 23.746], [5.866, 9.635, 18.592], [10.36, 5.116, 15.045], [2.852, 9.213, 23.692], [2.85, 5.714, 23.694], [4.147, 0.458, 23.322], [10.482, 0.399, 14.158], [9.833, 9.384, 18.86], [2.96, 0.335, 19.632], [4.758, 4.958, 13.512], [9.463, 5.185, 18.992], [7.147, 8.554, 15.169], [8.198, 3.776, 19.686], [2.897, 7.46, 21.735], [4.043, 6.514, 18.251], [5.292, 5.708, 23.745], [2.097, 8.02, 17.652], [8.101, 5.711, 23.699], [6.713, 2.292, 20.197], [7.552, 10.406, 15.857], [0.367, 3.961, 21.933], [7.071, 9.583, 20.128], [0.368, 7.461, 21.932], [0.045, 9.21, 23.745], [9.398, 7.46, 23.325], [7.961, 3.568, 14.164], [9.518, 9.858, 15.876], [7.044, 3.603, 16.15], [4.738, 1.02, 18.944], [8.68, 0.302, 19.584], [4.146, 3.958, 23.323], [8.147, 0.46, 21.741], [6.477, 7.835, 18.066], [8.103, 2.212, 23.7], [8.148, 7.459, 21.741], [2.181, 3.885, 19.289], [4.047, 3.7, 18.919], [6.734, 2.21, 22.225], [3.668, 8.61, 15.428], [2.65, 5.972, 15.566], [4.183, 9.055, 19.555], [2.896, 0.46, 21.736], [5.619, 0.46, 21.933], [9.399, 0.459, 23.324], [0.368, 0.46, 21.929], [1.482, 5.712, 22.219], [6.052, 5.989, 18.168], [5.293, 2.209, 23.75], [6.735, 9.21, 22.222], [0.468, 9.544, 17.289], [5.621, 7.459, 21.932], [9.397, 3.959, 23.327], [8.102, 9.212, 23.698], [9.601, 5.424, 17.103], [2.894, 3.96, 21.739], [0.044, 5.71, 23.748], [4.287, 5.171, 15.14], [1.713, 9.253, 20.077], [8.337, 0.349, 11.153], [1.466, 9.977, 15.247], [6.718, 5.482, 19.948], [3.42, 7.251, 16.709], [5.419, 10.196, 13.696], [5.384, 10.11, 16.596], [6.601, 1.753, 15.41], [2.496, 0.102, 17.597], [0.901, 6.788, 14.626], [9.767, 3.976, 13.131], [3.481, 0.174, 15.802], [5.423, 2.635, 19.063], [1.329, 5.436, 12.715], [3.369, 8.648, 9.859], [7.244, 1.952, 13.76], [0.075, 1.076, 17.614], [5.471, 8.057, 14.282], [3.454, 9.114, 12.461], [0.256, 2.176, 15.256], [9.102, 3.336, 16.884]]}, "structure_after_r2SCAN": {"cell_angstrom": [10.5, 10.5, 29.0], "elements": "O O O O O O O O O Si O O Si Si O Si Si Si O O O O O O O Si O O O O O Si O O O O O O O O O O Si Si Si O Si O O O Si O O O Si Si O O Si Si Si O Si O Si Si O O Si O Si Si O Hf O O O O O O O Hf Hf O O O Hf Hf O Hf O O O Hf Hf O Hf O O O Hf O O O O O O Hf O O O O Hf O O Hf O Hf Hf O O O O Hf O Hf O O O O O Hf O Hf Hf O Hf Hf O Hf O Hf O O Al O O O O Al O O O O Po Po Po Al O O Al O Po O O O", "tags": "1001000100101011101011011101100011011110001100100000001011101111101100002221211212211121211222111111121212112122211111221221121112222212212221221111111111111111111111", "positions_angstrom": [[2.31, 2.396, 10.312], [7.977, 2.748, 6.877], [0.426, 9.484, 7.46], [10.542, 7.383, 16.339], [2.584, 2.646, 5.75], [4.185, 0.449, 6.211], [9.515, 9.741, 5.273], [1.717, 5.612, 9.969], [2.039, 4.202, 7.776], [7.746, 1.691, 8.073], [6.782, 3.687, 18.038], [6.371, 1.012, 7.616], [3.212, 1.94, 9.03], [0.568, 9.525, 5.833], [5.169, 4.148, 16.023], [5.092, 4.383, 9.226], [2.082, 6.221, 11.424], [9.56, 9.828, 8.247], [4.14, 0.726, 9.48], [1.297, 8.131, 5.336], [8.448, 6.104, 10.169], [4.355, 3.047, 8.635], [8.597, 4.931, 5.636], [1.093, 1.741, 12.702], [7.454, 2.242, 9.554], [2.164, 1.371, 11.581], [0.085, 3.268, 6.248], [6.405, 6.38, 11.903], [5.086, 4.309, 10.856], [8.351, 9.051, 7.492], [9.152, 0.88, 8.077], [5.559, 10.349, 6.869], [8.974, 5.906, 12.711], [8.215, 8.239, 11.676], [2.138, 6.81, 7.512], [1.75, 10.426, 10.927], [9.747, 9.304, 9.778], [8.999, 2.921, 11.568], [3.692, 1.21, 12.221], [9.245, 4.48, 8.22], [2.243, 1.184, 7.902], [7.773, 6.522, 7.587], [8.015, 6.641, 11.627], [5.012, 5.489, 11.943], [9.147, 3.828, 6.711], [1.614, 5.299, 5.453], [4.611, 10.37, 12.252], [8.038, 7.598, 5.25], [1.598, 0.23, 5.5], [6.657, 4.666, 8.847], [1.607, 3.85, 6.258], [4.051, 5.562, 8.77], [10.165, 6.702, 6.616], [6.602, 9.758, 5.729], [7.834, 1.895, 11.083], [1.216, 6.734, 6.176], [5.119, 6.738, 15.765], [3.698, 6.391, 11.59], [4.591, 9.702, 9.54], [2.69, 1.112, 6.333], [0.158, 2.695, 16.696], [1.483, 7.747, 11.453], [9.179, 9.522, 11.313], [5.455, 9.815, 10.949], [2.442, 8.995, 11.147], [8.066, 5.465, 8.767], [6.606, 2.032, 12.134], [10.196, 9.694, 12.561], [8.619, 6.443, 6.214], [5.19, 9.317, 8.101], [2.451, 5.576, 8.524], [8.099, 9.102, 5.88], [5.746, 4.113, 21.816], [4.277, 7.614, 23.203], [2.981, 2.367, 23.578], [9.455, 2.36, 19.578], [5.423, 9.363, 23.628], [7.669, 0.47, 17.746], [7.703, 5.696, 16.612], [8.276, 4.115, 21.626], [8.512, 0.891, 14.02], [6.863, 5.863, 22.106], [1.612, 2.366, 22.103], [2.001, 2.23, 19.902], [1.928, 5.907, 19.882], [1.15, 3.842, 17.411], [1.613, 9.365, 22.101], [2.843, 7.72, 19.467], [0.174, 2.363, 23.63], [5.969, 9.778, 18.506], [10.45, 5.23, 14.968], [2.982, 9.368, 23.576], [2.98, 5.87, 23.577], [4.276, 0.613, 23.206], [10.541, 0.514, 14.087], [9.953, 9.613, 18.748], [3.076, 0.496, 19.536], [4.787, 5.023, 13.45], [9.566, 5.362, 18.882], [7.27, 8.663, 15.046], [8.32, 3.937, 19.583], [3.026, 7.615, 21.618], [4.124, 6.669, 18.144], [5.421, 5.863, 23.628], [2.183, 8.177, 17.523], [8.231, 5.866, 23.582], [6.854, 2.421, 20.071], [7.634, 10.536, 15.777], [0.496, 4.116, 21.816], [7.19, 9.723, 20.008], [0.497, 7.616, 21.815], [0.175, 9.365, 23.628], [9.527, 7.615, 23.208], [8.021, 3.699, 14.117], [9.618, 10.002, 15.772], [7.096, 3.732, 16.078], [4.848, 1.184, 18.813], [8.768, 0.484, 19.504], [4.275, 4.113, 23.206], [8.277, 0.615, 21.624], [6.556, 7.977, 17.944], [8.233, 2.367, 23.583], [8.278, 7.614, 21.624], [2.308, 4.051, 19.189], [4.173, 3.878, 18.832], [6.864, 2.365, 22.108], [3.78, 8.729, 15.324], [2.712, 6.136, 15.447], [4.287, 9.21, 19.446], [3.026, 0.616, 21.62], [5.748, 0.615, 21.816], [9.529, 0.614, 23.207], [0.498, 0.615, 21.812], [1.612, 5.867, 22.102], [6.135, 6.134, 18.072], [5.423, 2.364, 23.633], [6.864, 9.365, 22.106], [0.59, 9.724, 17.187], [5.75, 7.614, 21.815], [9.526, 4.114, 23.21], [8.232, 9.368, 23.581], [9.658, 5.595, 17.003], [3.024, 4.115, 21.622], [0.174, 5.865, 23.631], [4.325, 5.274, 15.073], [1.82, 9.421, 19.941], [8.295, 0.353, 11.131], [1.598, 10.158, 15.112], [6.825, 5.632, 19.829], [3.504, 7.392, 16.612], [5.443, 10.267, 13.641], [5.499, 10.202, 16.473], [6.638, 1.871, 15.337], [2.655, 0.23, 17.475], [0.957, 6.895, 14.544], [9.852, 4.033, 13.144], [3.612, 0.282, 15.707], [5.532, 2.788, 18.979], [1.415, 5.485, 12.7], [3.353, 8.693, 9.831], [7.293, 2.095, 13.706], [0.28, 1.267, 17.396], [5.579, 8.161, 14.235], [3.462, 9.172, 12.427], [0.269, 2.409, 15.07], [9.19, 3.504, 16.784]]}, "run_times": ["melt and quench of 2 cells with the learned potential PET-MAD, 64 runs (166 atoms): 2,505 to 5,119 s each on 4 vCPUs (AMD EPYC, Intel Xeon).", "r²SCAN relaxation, 127 runs (166 atoms): 404 to 3,787 s each on 16 vCPUs (AMD EPYC, Intel Xeon).", "HSE06 single point, 4 runs (166 atoms): 652 to 1,815 s each on 16 vCPUs (AMD EPYC, Intel Xeon)."]}